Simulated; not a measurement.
{"formula": "Ba3FeRhO6", "space_group": "R-3c", "property": "refractive index and optical absorption", "method": {"name": "r²SCAN+U by independent particles, moved to HSE06's gap, without excitons, local fields, phonons or spin–orbit coupling", "program": "dft", "known_error": "We have no test on magnets, and in our tests on 54 other crystals with direct gaps over 1.2 eV, it missed the refractive index measured below the gap by 3% on average."}, "notes": ["In a magnet one shift for all transitions is crude, and those within an ion's own shell, which colour many such crystals, are missing.", "The onsets share the error of HSE06's gap. In our tests on 44 magnetic insulators of 3d metals, HSE06 missed the measured gap, mostly an edge of absorption, by 0.7 eV on average, and was usually too wide.", "The remaining notes are on the crystal's structure and ground state.", "In our tests on oxides, the gap in r²SCAN with a U missed measured ones by 0.5 eV on average, and was about as often too wide as too narrow.", "r²SCAN+U can choose the wrong magnetic order, or give one to a crystal that really has none."], "caution": "Some of these results are doubtful; see the notes after them.", "values": {"refractive_index_at_long_wavelengths": 2.19, "electronic_permittivity": 4.78, "refractive_index_at_589_nm": 2.27, "refractive_index_at_589_nm_by_polarisation": {"across c": 2.18, "along c": 2.45}, "birefringence_at_long_wavelengths": 0.195, "birefringence_at_589_nm": 0.267, "abbe_number": 16, "onset_of_direct_absorption_at_1_per_μm_eV": 3.04, "onset_above_band_gap_eV": 0.04, "onset_of_direct_absorption_at_10_per_μm_eV": 3.4, "direct_absorption_at_589_nm_per_μm": 0, "efficiency_of_an_ideal_solar_cell_0.5_μm_thick_by_direct_absorption_percent": 4.1}, "structure": {"cell": {"a": 10.123, "c": 11.187}, "sites": [["Ba", "18e", 0.3691, 0, 0.25], ["Fe", "6a", 0, 0, 0.25], ["Rh", "6b", 0, 0, 0], ["O", "36f", 0.0187, 0.1611, 0.3774]], "relaxed_in": "r²SCAN+U (U = 2.5 eV on Fe)", "starting_structure": "a guess, made by putting other elements into another crystal's structure, and relaxing or resizing it with learned potentials"}, "ground_state": {"method": "r²SCAN+U", "program": "dft", "energy_above_hull_meV_per_atom": 0, "magnetic_order": "antiferromagnetic"}, "notes_on_the_results": {"notes": ["Every transition is moved up by 1.19 eV, which makes the least direct gap 3.00 eV, as in HSE06. That is also its band gap.", "The transition across r²SCAN+U's least direct gap is forbidden or nearly so: its Kane energy 2|p|²/m is under 0.01 eV. The first transition at that point whose mean Kane energy is 1 eV or more lies 2.62 eV higher.", "Some polarisation reaches 1 per μm at 3.03 eV, and at 3.38 eV all of them do, a spread of 0.35 eV. By axis, it is first reached at 3.20 eV across c and 3.03 eV along c.", "Up to 10 eV, the mean ε₂, smoothed by 0.1 eV, has 5 peaks, of which the lowest in energy and the most prominent are 1.7 at 3.5 eV, 7.2 at 6.0 eV, 7.1 at 7.0 eV and 4.1 at 8.2 eV.", "Sunlight (AM1.5G) offers 1.9 mA/cm² above the band gap of 3.00 eV, of which a film 500 nm thick on a mirror, with no reflection at its front, absorbs 1.7. With only the radiative loss of a perfect absorber with that gap, a film's efficiency would be 4.1%.", "The order of its spins splits polarisations that the given structure makes alike, so the spread of the onsets is unsure, and the birefringence may owe something to that order."]}, "run_times": {"this_property": ["HSE06 single point with band energies (44 atoms, 12 k-points, bands at 9 k-points, spin-polarised): 3.0 min on 32 vCPUs (AMD EPYC).", "r²SCAN+U single point with independent-particle optics (44 atoms, 64 k-points, 436 bands, k·p interpolation between the k-points, spin-polarised): 3.0 min on 16 vCPUs (AMD EPYC).", "r²SCAN+U single point with independent-particle optics (44 atoms, 64 k-points, 1 k-point for the optics, 164 empty bands, spin-polarised): 3.6 min on 16 vCPUs (AMD EPYC).", "Together these used 3.4 vCPU-hours."]}}